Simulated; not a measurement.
{"formula": "Sr4Ag3Au", "space_group": "Pmm2", "property": "electric field gradients and quadrupole couplings", "method": {"name": "r²SCAN", "program": "dft", "known_error": "These runs use's own PAW data, which differ from the ground state's."}, "notes": ["The gradients are for atoms at rest. Vzz is the tensor's principal value of largest size. A coupling is the size of eQVzz/h, for the isotope's tabulated quadrupole moment Q (Stone, IAEA, INDC(NDS)-0833, 2021). A site's number counts its element's sites in the structure's order.", "Spin–orbit coupling is left out, which can move the gradients at and beside Au. In our tests it moved some heavy elements' by next to nothing, and Bi's in Bi₂Se₃ by over half."], "caution": "Some of these results are doubtful; see the notes after them.", "values": {"sites": {"Sr1": {"Vzz_1e21_V_per_m2": 2.19, "asymmetry": 0.33, "isotope": "87Sr", "quadrupole_coupling_size_MHz": 16.1, "highest_NQR_line_MHz": 2.66}, "Sr2": {"Vzz_1e21_V_per_m2": -1.47, "asymmetry": 0.83, "isotope": "87Sr", "quadrupole_coupling_size_MHz": 10.9, "highest_NQR_line_MHz": 1.71}, "Sr3": {"Vzz_1e21_V_per_m2": 1.1, "asymmetry": 0.49, "isotope": "87Sr", "quadrupole_coupling_size_MHz": 8.09, "highest_NQR_line_MHz": 1.32}, "Sr4": {"Vzz_1e21_V_per_m2": -0.58, "asymmetry": 0.75, "isotope": "87Sr", "quadrupole_coupling_size_MHz": 4.26, "highest_NQR_line_MHz": 0.677}, "Ag1": {"Vzz_1e21_V_per_m2": 4.96, "asymmetry": 0.83}, "Ag2": {"Vzz_1e21_V_per_m2": 5.41, "asymmetry": 0.51}, "Ag3": {"Vzz_1e21_V_per_m2": 5.72, "asymmetry": 0.64}, "Au": {"Vzz_1e21_V_per_m2": 11.7, "asymmetry": 0.74, "Vzz_axis": "along a", "isotope": "197Au", "quadrupole_coupling_size_MHz": 155, "highest_NQR_line_MHz": 84.2}}}, "structure": {"cell": {"a": 4.402, "b": 4.756, "c": 11.859}, "sites": [["Sr", "1a", 0, 0, 0], ["Sr", "1b", 0, 0.5, 0.273], ["Sr", "1c", 0.5, 0, 0.4985], ["Sr", "1d", 0.5, 0.5, 0.7835], ["Ag", "1a", 0, 0, 0.7085], ["Ag", "1b", 0, 0.5, 0.5708], ["Ag", "1c", 0.5, 0, 0.208], ["Au", "1d", 0.5, 0.5, 0.0649]], "relaxed_in": "r²SCAN", "starting_structure": "a calculated one from the Open Quantum Materials Database"}, "ground_state": {"method": "r²SCAN", "program": "dft", "energy_above_hull_meV_per_atom": 1, "magnetic_order": "none"}, "notes_on_the_results": {"notes": ["By Löwdin's projections in the DFT code, Au's d orbitals hold 9.72 electrons, and dxy + dx²−y² − (dxz + dyz)/2 − dz² is 0.00, with z along the axis of Vzz. These counts move charge from anions to cations, so they compare only between sites with like neighbours, and to about 0.03 electron. A positive imbalance makes Vzz more positive, but uneven p orbitals, which aren't counted, often outweigh it.", "The gradient at Au is less sure than the known error says. Those of linear gold(I) were 11 to 38% too small, and those of square-planar gold(III) up to 1.9 mm/s off, most of all where the measured one is near zero.", "At Sr1, Sr2, Sr3, Sr4, Ag1, Ag2 and Ag3, a coarser mesh of k-points may change the gradient by up to a quarter, or by 0.04 × 10²¹ V/m² where it is small.", "Where the asymmetry is near 1, Vzz's sign and axis say little."]}, "run_times": {"this_property": ["r²SCAN single point with electric field gradients (8 atoms, 1,560 k-points): 4.1 min on 4 vCPUs (Intel Xeon).", "r²SCAN single point with electric field gradients on a coarser k-mesh as a check (8 atoms, 792 k-points): 2.7 min on 4 vCPUs (Intel Xeon).", "r²SCAN single point (8 atoms, 336 k-points): 57 s on 4 vCPUs (AMD EPYC).", "Together these used 31 vCPU-minutes."]}}